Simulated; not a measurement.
{"formula": "LaRhGeN", "space_group": "P4/nmm", "property": "electric field gradients and quadrupole couplings", "method": {"name": "r²SCAN", "program": "dft", "known_error": "In our tests on 74 crystals, 83 quadrupole couplings of various elements lay typically 10% from the measured ones, and within 25% four times in five, though small ones can be far off."}, "notes": ["The gradients are for atoms at rest. Vzz is the tensor's principal value of largest size. A coupling is the size of eQVzz/h, for the isotope's tabulated quadrupole moment Q (Stone, IAEA, INDC(NDS)-0833, 2021)."], "caution": "Some of these results are doubtful; see the notes after them.", "structure": {"origin_choice": 2, "cell": {"a": 4.028, "c": 8.535}, "sites": [["La", "2c", 0.25, 0.25, 0.3457], ["Rh", "2a", 0.75, 0.25, 0], ["Ge", "2c", 0.25, 0.25, 0.845], ["N", "2c", 0.25, 0.25, 0.622]], "relaxed_in": "r²SCAN", "starting_structure": "a calculated one from the Alexandria database"}, "values": {"sites": {"La": {"Vzz_1e21_V_per_m2": -15.0, "asymmetry": 0.0, "isotope": "139La", "quadrupole_coupling_size_MHz": 74.8, "highest_NQR_line_MHz": 16.0}, "Rh": {"Vzz_1e21_V_per_m2": 3.35, "asymmetry": 0.0}, "Ge": {"Vzz_1e21_V_per_m2": null}, "N": {"Vzz_1e21_V_per_m2": 0.55, "asymmetry": 0.0, "Vzz_axis": "along c (towards a neighbouring Ge)", "isotope": "14N", "quadrupole_coupling_size_MHz": 0.273, "highest_NQR_line_MHz": 0.205}}}, "ground_state": {"method": "r²SCAN", "program": "dft", "energy_above_hull_meV_per_atom": 0, "magnetic_order": "none"}, "notes_on_the_results": {"notes": ["In 10²¹ V/m², Vzz comes out as +0.16 (asymmetry 0.00) at Ge. That isn't given as a value, since it changes much with the k-points.", "At N, a coarser mesh of k-points changes the gradient by 10%.", "By Löwdin's projections, N's p orbital along the axis of Vzz holds 1.33 electrons, and the two across it 1.42 each on average. These counts move charge from anions to cations, so they compare only between sites with like neighbours, and to about 0.03 electron. In our tests an imbalance of under 0.2 electron followed the gradient poorly.", "At La and Rh, a coarser mesh of k-points may change the gradient by up to a quarter, or by 0.04 × 10²¹ V/m² where it is small."]}, "run_times": {"this_property": ["r²SCAN single point with electric field gradients (8 atoms, 2,800 k-points): 17 s on 16 vCPUs (AMD EPYC).", "r²SCAN single point with electric field gradients (8 atoms, 1,280 k-points): 24 s on 4 vCPUs (AMD EPYC).", "r²SCAN single point (8 atoms, 576 k-points): 21 s on 4 vCPUs (AMD EPYC).", "Together these used 7.5 vCPU-minutes."]}}